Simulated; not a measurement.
{"material": "amorphous Be₂Nb₂O₇ on Si", "family": "amorphous insulators on silicon, germanium and other cubic channels", "design": {"channel": "Si", "host": "Nb", "guest": "Be", "share": 0.5, "nitrogen": 0}, "what": "one periodic stack of amorphous Be₂Nb₂O₇ and Si(001), with two interfaces", "formula": "Be22Nb22O93Si88", "method": "A stack is periodic, with two abrupt interfaces on Si(001), and has no native oxide, interlayer, hydrogen or fixed charge. The insulator has just enough extra anions to take the electrons of the faces' cut bonds. The insulator was melted and quenched between the faces by the learned potential PET-MAD, with every mass set to 25 u, under restraints that keep the channel whole, its back bonds free of anions, the anions apart and the film unpolarised. Then r²SCAN relaxed it for up to about eight steps at one k-point, with the channel's inner planes held, and lined up the two sides by the potentials at their atoms. The insulator's edges are medians over 6 cells of the glass alone, which PET-MAD quenched and r²SCAN relaxed. They are from PBE0 with 1/ε∞ of exact exchange, in one snapshot of PET-MAD's zero-point and 300 K vibrations. The channel's edges are HSE06's at r²SCAN's lattice, with the valence edge raised as spin–orbit coupling raises r²SCAN's. The code is our DFT code, but for the channel's lattice and spin–orbit shift and the glass's ε∞, which are VASP's.", "check_against_measurements": {"summary": "This method failed its check, against internal photoemission from one group on 12 channels and photoemission from seven groups on silicon. Between channels, a change in the insulator's conduction edge over the channel's valence edge was 0.68 eV off (root mean square), where 0.5 was allowed and predicting no change gives 0.70. A change of insulator was 0.69 eV off for electrons, against 0.64, and 0.87 for holes, against 0.92. Without silica, both were about twice as far off as predicting no change. Against internal photoemission, the conduction edges of insulators other than silica lay 0.5 eV too low on silicon, on average, and 0.5 eV too high on germanium. Barriers for holes were 0.7 eV too high on average, and Al₂O₃'s and HfO₂'s on silicon 0.9 to 2.3 eV too high. Nine of the alloy channels weren't compared, SiGe among them. The channel's gap, which the barrier for electrons subtracts, is unchecked, as are the density, the permittivity and the bonds.", "properties": {}}, "caveats": ["The potential feels no long-range field, and it sets where the ions near the interface end up, and so the interface's dipole. Melting eight pairs again in r²SCAN moved their mean barriers by up to 0.7 eV, and the standard errors leave that out.", "A stack has a gap if r²SCAN gives it over 0.3 eV at its one k-point. The others are averaged in, and the mean is unsound if they are the majority.", "By our own rule, a cell is partly crystallised if its cations' strongest Bragg peak is over half a perfect crystal's. Glassy ones have 0.15 to 0.4 of it, and some lie between.", "The hybrid's gaps of these glasses can miss those of real films by about 2 eV either way. Silica's is 9.9 eV against a measured 8.9 (Afanas'ev and Stesmans, 2000)."], "this_stack": {"electron_barrier_ev": null, "hole_barrier_ev": null, "r2scan_gap_at_one_k_point_ev": 0.096}, "mean_of_all_stacks": {"electron_barrier_ev": null, "hole_barrier_ev": null, "percent_with_a_gap": 30.0}, "partly_crystallised": false, "strongest_bragg_peak_of_the_cations": 0.172, "mean_atom_of_the_channel_faces": {"bonds_to_insulator_anions": 2.062, "bonds_to_insulator_cations": 0.0, "bonds_along_the_face": 0.0, "share_with_under_four_bonds": 0.0}, "largest_force_left_ev_angstrom": 0.124, "quench_ps": 14.4, "structure_from_learned_potential": {"lattice_angstrom": [[10.88, 0.0, 0.0], [0.0, 10.88, 0.0], [0.0, 0.0, 30.573]], "sites_fractional": [["Si", 0.9852, 0.9738, 0.4457], ["Si", 0.2579, 0.2767, 0.4491], ["Si", 0.9796, 0.4813, 0.4474], ["Si", 0.2644, 0.7732, 0.4492], ["Si", 0.4786, 0.975, 0.4489], ["Si", 0.7715, 0.2736, 0.4462], ["Si", 0.477, 0.4788, 0.445], ["Si", 0.7715, 0.7724, 0.4425], ["Si", 0.1224, 0.3786, 0.401], ["Si", 0.3701, 0.125, 0.4057], ["Si", 0.1287, 0.8741, 0.4003], ["Si", 0.3722, 0.6295, 0.4034], ["Si", 0.6243, 0.374, 0.4013], ["Si", 0.878, 0.1256, 0.4035], ["Si", 0.6197, 0.875, 0.4011], ["Si", 0.8764, 0.6235, 0.4008], ["Si", 0.0011, 0.2488, 0.3569], ["Si", 0.2503, 0.004, 0.357], ["Si", 0.0019, 0.7486, 0.3563], ["Si", 0.2496, 0.5029, 0.3571], ["Si", 0.4974, 0.2459, 0.358], ["Si", 0.7493, 0.0021, 0.3577], ["Si", 0.4999, 0.747, 0.3566], ["Si", 0.7482, 0.501, 0.3565], ["Si", 0.125, 0.125, 0.3114], ["Si", 0.375, 0.375, 0.3114], ["Si", 0.125, 0.625, 0.3114], ["Si", 0.375, 0.875, 0.3114], ["Si", 0.625, 0.125, 0.3114], ["Si", 0.875, 0.375, 0.3114], ["Si", 0.625, 0.625, 0.3114], ["Si", 0.875, 0.875, 0.3114], ["Si", 0.0, 0.0, 0.2669], ["Si", 0.25, 0.25, 0.2669], ["Si", 0.0, 0.5, 0.2669], ["Si", 0.25, 0.75, 0.2669], ["Si", 0.5, 0.0, 0.2669], ["Si", 0.75, 0.25, 0.2669], ["Si", 0.5, 0.5, 0.2669], ["Si", 0.75, 0.75, 0.2669], ["Si", 0.125, 0.375, 0.2224], ["Si", 0.375, 0.125, 0.2224], ["Si", 0.125, 0.875, 0.2224], ["Si", 0.375, 0.625, 0.2224], ["Si", 0.625, 0.375, 0.2224], ["Si", 0.875, 0.125, 0.2224], ["Si", 0.625, 0.875, 0.2224], ["Si", 0.875, 0.625, 0.2224], ["Si", 0.0, 0.25, 0.1779], ["Si", 0.25, 0.0, 0.1779], ["Si", 0.0, 0.75, 0.1779], ["Si", 0.25, 0.5, 0.1779], ["Si", 0.5, 0.25, 0.1779], ["Si", 0.75, 0.0, 0.1779], ["Si", 0.5, 0.75, 0.1779], ["Si", 0.75, 0.5, 0.1779], ["Si", 0.125, 0.125, 0.1334], ["Si", 0.375, 0.375, 0.1334], ["Si", 0.125, 0.625, 0.1334], ["Si", 0.375, 0.875, 0.1334], ["Si", 0.625, 0.125, 0.1334], ["Si", 0.875, 0.375, 0.1334], ["Si", 0.625, 0.625, 0.1334], ["Si", 0.875, 0.875, 0.1334], ["Si", 0.9984, 0.9983, 0.088], ["Si", 0.254, 0.2507, 0.0888], ["Si", 0.0052, 0.4945, 0.0884], ["Si", 0.241, 0.7575, 0.0911], ["Si", 0.5046, 0.9955, 0.0906], ["Si", 0.7498, 0.2558, 0.0869], ["Si", 0.5027, 0.4972, 0.0881], ["Si", 0.753, 0.7476, 0.0874], ["Si", 0.1307, 0.3719, 0.0421], ["Si", 0.3835, 0.1224, 0.0479], ["Si", 0.1277, 0.8806, 0.042], ["Si", 0.3665, 0.628, 0.0518], ["Si", 0.6309, 0.3845, 0.0388], ["Si", 0.8742, 0.125, 0.0438], ["Si", 0.6258, 0.874, 0.0437], ["Si", 0.8857, 0.6224, 0.0444], ["Si", 0.0325, 0.2143, 0.0013], ["Si", 0.2611, 0.0095, 0.9991], ["Si", 0.0275, 0.7281, 0.9999], ["Si", 0.2379, 0.5266, 0.0025], ["Si", 0.5262, 0.2221, 0.0027], ["Si", 0.7333, 0.0169, 0.9991], ["Si", 0.4573, 0.7773, 0.0091], ["Si", 0.7566, 0.5251, 0.9936], ["Nb", 0.2841, 0.8065, 0.6933], ["Nb", 0.2367, 0.4761, 0.6926], ["Be", 0.8768, 0.8068, 0.7706], ["O", 0.4447, 0.7786, 0.7192], ["Nb", 0.5802, 0.8098, 0.756], ["O", 0.9356, 0.1882, 0.5374], ["O", 0.2465, 0.5137, 0.8407], ["O", 0.5932, 0.486, 0.8227], ["O", 0.4189, 0.6355, 0.8887], ["O", 0.6079, 0.2231, 0.8006], ["O", 0.8154, 0.4434, 0.9522], ["O", 0.9681, 0.7472, 0.6309], ["Nb", 0.7963, 0.2095, 0.7887], ["Be", 0.97, 0.4249, 0.7453], ["Be", 0.7907, 0.2138, 0.5384], ["Be", 0.8141, 0.3104, 0.6244], ["Nb", 0.757, 0.5517, 0.7956], ["O", 0.1925, 0.7162, 0.489], ["O", 0.9755, 0.7299, 0.54], ["O", 0.7801, 0.066, 0.8297], ["Nb", 0.822, 0.4125, 0.8921], ["O", 0.1588, 0.2578, 0.8416], ["Nb", 0.0505, 0.0519, 0.5536], ["O", 0.5489, 0.887, 0.8093], ["Nb", 0.9326, 0.9973, 0.8439], ["O", 0.4116, 0.3395, 0.8154], ["O", 0.8092, 0.3393, 0.5716], ["O", 0.5251, 0.5058, 0.4957], ["Be", 0.6146, 0.7105, 0.9409], ["O", 0.7209, 0.4179, 0.6408], ["O", 0.3265, 0.4986, 0.9579], ["O", 0.2041, 0.8663, 0.7409], ["O", 0.0385, 0.0732, 0.8858], ["O", 0.9561, 0.3027, 0.6465], ["Be", 0.7366, 0.9736, 0.7192], ["Nb", 0.1294, 0.7565, 0.5998], ["O", 0.5889, 0.9957, 0.6295], ["O", 0.1936, 0.2479, 0.4945], ["O", 0.5552, 0.0258, 0.4891], ["O", 0.5843, 0.3578, 0.7182], ["O", 0.2938, 0.3916, 0.5569], ["O", 0.8737, 0.8763, 0.4565], ["O", 0.1794, 0.8249, 0.9135], ["Nb", 0.1034, 0.2363, 0.898], ["O", 0.0347, 0.4233, 0.7949], ["O", 0.4557, 0.1501, 0.8855], ["O", 0.3615, 0.8834, 0.9964], ["O", 0.7591, 0.5796, 0.5724], ["O", 0.8056, 0.9499, 0.6717], ["Nb", 0.4579, 0.3882, 0.5369], ["O", 0.4562, 0.4055, 0.8921], ["O", 0.1675, 0.1565, 0.5715], ["O", 0.4226, 0.483, 0.6617], ["O", 0.2707, 0.7265, 0.6329], ["Be", 0.0703, 0.7504, 0.9117], ["Nb", 0.4899, 0.055, 0.6755], ["O", 0.1344, 0.8864, 0.6581], ["O", 0.3303, 0.3761, 0.7339], ["O", 0.7718, 0.112, 0.7351], ["O", 0.5608, 0.4228, 0.5852], ["O", 0.0699, 0.3712, 0.5703], ["O", 0.2569, 0.2717, 0.9219], ["O", 0.7692, 0.1761, 0.6435], ["O", 0.7485, 0.8536, 0.578], ["O", 0.7029, 0.1084, 0.5587], ["Nb", 0.467, 0.2887, 0.756], ["O", 0.4397, 0.6766, 0.8108], ["O", 0.0084, 0.0599, 0.6959], ["O", 0.8743, 0.3772, 0.4599], ["O", 0.7043, 0.643, 0.9683], ["O", 0.1561, 0.6096, 0.5662], ["Nb", 0.8094, 0.7181, 0.5458], ["Nb", 0.5502, 0.3801, 0.6544], ["O", 0.9634, 0.1742, 0.8087], ["O", 0.1406, 0.1133, 0.9982], ["O", 0.0864, 0.441, 0.7145], ["Be", 0.872, 0.8613, 0.9329], ["O", 0.7552, 0.8654, 0.7536], ["Nb", 0.896, 0.1789, 0.6891], ["O", 0.2445, 0.6359, 0.7103], ["O", 0.4435, 0.2605, 0.9602], ["O", 0.5908, 0.9617, 0.7157], ["O", 0.3712, 0.3764, 0.4619], ["Be", 0.0546, 0.2869, 0.8108], ["O", 0.8002, 0.3696, 0.8153], ["O", 0.3558, 0.9647, 0.6679], ["O", 0.8834, 0.8547, 0.8801], ["O", 0.0199, 0.6565, 0.8743], ["O", 0.3864, 0.9023, 0.8828], ["O", 0.4981, 0.2326, 0.5279], ["O", 0.9984, 0.2529, 0.9515], ["Be", 0.8848, 0.709, 0.8595], ["O", 0.9014, 0.2914, 0.7381], ["O", 0.1787, 0.4417, 0.6338], ["Be", 0.9469, 0.3222, 0.5543], ["Nb", 0.4278, 0.5219, 0.8389], ["O", 0.1311, 0.623, 0.9853], ["Be", 0.1836, 0.4733, 0.5799], ["O", 0.987, 0.375, 0.8814], ["Be", 0.2761, 0.918, 0.9152], ["O", 0.4815, 0.7032, 0.9621], ["O", 0.9725, 0.796, 0.7284], ["Be", 0.6053, 0.136, 0.5137], ["O", 0.9693, 0.7676, 0.9516], ["Be", 0.7157, 0.4513, 0.5877], ["Be", 0.1882, 0.282, 0.5437], ["O", 0.3732, 0.8727, 0.4628], ["Nb", 0.97, 0.8751, 0.674], ["O", 0.6446, 0.6496, 0.762], ["Be", 0.0651, 0.3612, 0.622], ["O", 0.2936, 0.0382, 0.9448], ["O", 0.7174, 0.2248, 0.4928], ["O", 0.6938, 0.2939, 0.8896], ["O", 0.0457, 0.0064, 0.493], ["O", 0.624, 0.7749, 0.8962], ["Nb", 0.0939, 0.567, 0.8261], ["O", 0.4849, 0.2212, 0.6493], ["O", 0.9353, 0.0102, 0.6014], ["Nb", 0.5379, 0.2707, 0.8598], ["O", 0.7983, 0.5671, 0.8665], ["O", 0.9892, 0.9011, 0.7982], ["O", 0.8534, 0.516, 0.7497], ["Nb", 0.4902, 0.7956, 0.86], ["Be", 0.0951, 0.6419, 0.5159], ["Be", 0.398, 0.6114, 0.9374], ["O", 0.856, 0.7013, 0.8079], ["O", 0.116, 0.6884, 0.7887], ["O", 0.731, 0.7153, 0.4903], ["Be", 0.3692, 0.3687, 0.9348], ["O", 0.4346, 0.1397, 0.7329], ["O", 0.1448, 0.8984, 0.5682], ["O", 0.0303, 0.5326, 0.4924], ["Nb", 0.7495, 0.0108, 0.6056], ["Be", 0.0884, 0.8171, 0.765], ["O", 0.7954, 0.9507, 0.9577], ["O", 0.63, 0.122, 0.9854], ["Be", 0.3643, 0.1587, 0.9291]]}, "structure_after_r2scan": {"lattice_angstrom": [[10.88, 0.0, 0.0], [0.0, 10.88, 0.0], [0.0, 0.0, 30.573]], "sites_fractional": [["Si", 0.9826, 0.974, 0.4436], ["Si", 0.2574, 0.2754, 0.4474], ["Si", 0.9781, 0.4803, 0.4462], ["Si", 0.2635, 0.7718, 0.4482], ["Si", 0.4769, 0.9728, 0.4473], ["Si", 0.7708, 0.2734, 0.4445], ["Si", 0.4768, 0.4773, 0.4433], ["Si", 0.7715, 0.7728, 0.4405], ["Si", 0.1221, 0.3789, 0.4006], ["Si", 0.3694, 0.1242, 0.4055], ["Si", 0.1278, 0.8735, 0.3999], ["Si", 0.3716, 0.6287, 0.4032], ["Si", 0.6233, 0.3732, 0.4004], ["Si", 0.8768, 0.1259, 0.4024], ["Si", 0.6185, 0.8744, 0.4003], ["Si", 0.8764, 0.6233, 0.4002], ["Si", 0.0011, 0.249, 0.3563], ["Si", 0.2498, 0.0034, 0.3566], ["Si", 0.0017, 0.7485, 0.3557], ["Si", 0.2497, 0.5025, 0.3566], ["Si", 0.4961, 0.2448, 0.3574], ["Si", 0.7488, 0.0012, 0.357], ["Si", 0.4991, 0.7461, 0.356], ["Si", 0.7481, 0.5008, 0.3559], ["Si", 0.125, 0.125, 0.3114], ["Si", 0.375, 0.375, 0.3114], ["Si", 0.125, 0.625, 0.3114], ["Si", 0.375, 0.875, 0.3114], ["Si", 0.625, 0.125, 0.3114], ["Si", 0.875, 0.375, 0.3114], ["Si", 0.625, 0.625, 0.3114], ["Si", 0.875, 0.875, 0.3114], ["Si", 0.0, 0.0, 0.2669], ["Si", 0.25, 0.25, 0.2669], ["Si", 0.0, 0.5, 0.2669], ["Si", 0.25, 0.75, 0.2669], ["Si", 0.5, 0.0, 0.2669], ["Si", 0.75, 0.25, 0.2669], ["Si", 0.5, 0.5, 0.2669], ["Si", 0.75, 0.75, 0.2669], ["Si", 0.125, 0.375, 0.2224], ["Si", 0.375, 0.125, 0.2224], ["Si", 0.125, 0.875, 0.2224], ["Si", 0.375, 0.625, 0.2224], ["Si", 0.625, 0.375, 0.2224], ["Si", 0.875, 0.125, 0.2224], ["Si", 0.625, 0.875, 0.2224], ["Si", 0.875, 0.625, 0.2224], ["Si", 0.0, 0.25, 0.1779], ["Si", 0.25, 0.0, 0.1779], ["Si", 0.0, 0.75, 0.1779], ["Si", 0.25, 0.5, 0.1779], ["Si", 0.5, 0.25, 0.1779], ["Si", 0.75, 0.0, 0.1779], ["Si", 0.5, 0.75, 0.1779], ["Si", 0.75, 0.5, 0.1779], ["Si", 0.125, 0.125, 0.1334], ["Si", 0.375, 0.375, 0.1334], ["Si", 0.125, 0.625, 0.1334], ["Si", 0.375, 0.875, 0.1334], ["Si", 0.625, 0.125, 0.1334], ["Si", 0.875, 0.375, 0.1334], ["Si", 0.625, 0.625, 0.1334], ["Si", 0.875, 0.875, 0.1334], ["Si", 0.9979, 0.9989, 0.0878], ["Si", 0.255, 0.2498, 0.0888], ["Si", 0.0047, 0.4956, 0.0883], ["Si", 0.2413, 0.7569, 0.0908], ["Si", 0.5029, 0.9961, 0.0898], ["Si", 0.7496, 0.2557, 0.0866], ["Si", 0.5022, 0.4981, 0.0878], ["Si", 0.7512, 0.7476, 0.0871], ["Si", 0.1332, 0.3731, 0.0424], ["Si", 0.3815, 0.1229, 0.0461], ["Si", 0.1273, 0.8812, 0.0416], ["Si", 0.3673, 0.6296, 0.0505], ["Si", 0.629, 0.3839, 0.038], ["Si", 0.8728, 0.1247, 0.043], ["Si", 0.6239, 0.8732, 0.0424], ["Si", 0.8841, 0.6221, 0.0434], ["Si", 0.0321, 0.2184, 0.0026], ["Si", 0.2558, 0.0106, 0.9977], ["Si", 0.0269, 0.7283, 1.0], ["Si", 0.2372, 0.5285, 0.0021], ["Si", 0.527, 0.221, 0.0015], ["Si", 0.7324, 0.0152, 0.9981], ["Si", 0.4539, 0.7804, 0.0071], ["Si", 0.7542, 0.5234, 0.9935], ["Nb", 0.2817, 0.804, 0.6897], ["Nb", 0.2302, 0.4726, 0.6923], ["Be", 0.8725, 0.8068, 0.7693], ["O", 0.441, 0.7759, 0.7165], ["Nb", 0.575, 0.806, 0.7546], ["O", 0.932, 0.1878, 0.5359], ["O", 0.2436, 0.5185, 0.8344], ["O", 0.5887, 0.486, 0.8209], ["O", 0.4162, 0.6342, 0.8865], ["O", 0.5972, 0.2167, 0.799], ["O", 0.8104, 0.4393, 0.951], ["O", 0.9602, 0.7474, 0.6283], ["Nb", 0.7896, 0.2026, 0.7882], ["Be", 0.9659, 0.4178, 0.7474], ["Be", 0.7869, 0.2132, 0.5366], ["Be", 0.8092, 0.3097, 0.6231], ["Nb", 0.7561, 0.548, 0.7942], ["O", 0.192, 0.7154, 0.4887], ["O", 0.9721, 0.7298, 0.5387], ["O", 0.7688, 0.0575, 0.8279], ["Nb", 0.8094, 0.4044, 0.8918], ["O", 0.1455, 0.2571, 0.8493], ["Nb", 0.0479, 0.0524, 0.551], ["O", 0.5465, 0.8861, 0.8072], ["Nb", 0.924, 0.9941, 0.8432], ["O", 0.4058, 0.3409, 0.8122], ["O", 0.8046, 0.3375, 0.5702], ["O", 0.5255, 0.5039, 0.4943], ["Be", 0.6125, 0.7085, 0.9399], ["O", 0.7161, 0.4172, 0.639], ["O", 0.3239, 0.5005, 0.9565], ["O", 0.1997, 0.8676, 0.7365], ["O", 0.0286, 0.0577, 0.8872], ["O", 0.9495, 0.3043, 0.6459], ["Be", 0.73, 0.9701, 0.7172], ["Nb", 0.1222, 0.7564, 0.5975], ["O", 0.5847, 0.9955, 0.6274], ["O", 0.1916, 0.2473, 0.493], ["O", 0.5548, 0.0232, 0.4876], ["O", 0.5805, 0.3532, 0.7158], ["O", 0.289, 0.3897, 0.5558], ["O", 0.8717, 0.8773, 0.4562], ["O", 0.1924, 0.8078, 0.9151], ["Nb", 0.1026, 0.2151, 0.9051], ["O", 0.0186, 0.4281, 0.7996], ["O", 0.4419, 0.1468, 0.8827], ["O", 0.3583, 0.885, 0.9916], ["O", 0.7559, 0.5766, 0.5703], ["O", 0.7992, 0.9481, 0.6696], ["Nb", 0.4523, 0.3862, 0.5337], ["O", 0.4454, 0.4033, 0.8895], ["O", 0.1644, 0.1558, 0.5699], ["O", 0.419, 0.4813, 0.6599], ["O", 0.2666, 0.7262, 0.6304], ["Be", 0.0759, 0.7437, 0.9132], ["Nb", 0.4847, 0.0532, 0.6729], ["O", 0.128, 0.8836, 0.6548], ["O", 0.3298, 0.3748, 0.7311], ["O", 0.7665, 0.1081, 0.7331], ["O", 0.5557, 0.4198, 0.583], ["O", 0.0643, 0.3706, 0.5695], ["O", 0.2554, 0.2717, 0.9248], ["O", 0.7644, 0.1759, 0.642], ["O", 0.7414, 0.8508, 0.5759], ["O", 0.7012, 0.1068, 0.557], ["Nb", 0.4649, 0.2844, 0.7537], ["O", 0.4381, 0.678, 0.8084], ["O", 0.0036, 0.059, 0.6916], ["O", 0.8726, 0.3765, 0.4595], ["O", 0.7022, 0.639, 0.9664], ["O", 0.1516, 0.6074, 0.5656], ["Nb", 0.8056, 0.715, 0.5437], ["Nb", 0.5451, 0.3786, 0.6513], ["O", 0.9519, 0.1727, 0.8114], ["O", 0.1322, 0.1126, 0.9908], ["O", 0.084, 0.438, 0.7175], ["Be", 0.871, 0.859, 0.9318], ["O", 0.7495, 0.8623, 0.7514], ["Nb", 0.8892, 0.1772, 0.688], ["O", 0.239, 0.6343, 0.7075], ["O", 0.4472, 0.2597, 0.958], ["O", 0.5846, 0.9589, 0.7132], ["O", 0.3705, 0.3757, 0.4617], ["Be", 0.0229, 0.2988, 0.8274], ["O", 0.7867, 0.3632, 0.8126], ["O", 0.3522, 0.9613, 0.6639], ["O", 0.8758, 0.8485, 0.8783], ["O", 0.0216, 0.6574, 0.8732], ["O", 0.39, 0.8987, 0.8831], ["O", 0.4949, 0.2312, 0.5256], ["O", 0.998, 0.2695, 0.9531], ["Be", 0.8831, 0.7067, 0.8582], ["O", 0.8989, 0.2855, 0.7382], ["O", 0.1724, 0.438, 0.6336], ["Be", 0.9424, 0.3228, 0.5522], ["Nb", 0.4243, 0.5224, 0.8367], ["O", 0.1289, 0.6224, 0.984], ["Be", 0.1795, 0.4706, 0.5788], ["O", 0.9579, 0.3313, 0.8772], ["Be", 0.2834, 0.9079, 0.9176], ["O", 0.4789, 0.7054, 0.9598], ["O", 0.9665, 0.7986, 0.726], ["Be", 0.602, 0.1364, 0.5104], ["O", 0.9715, 0.7691, 0.9506], ["Be", 0.7094, 0.449, 0.5857], ["Be", 0.187, 0.2804, 0.5417], ["O", 0.3712, 0.872, 0.4621], ["Nb", 0.9641, 0.8746, 0.6712], ["O", 0.6438, 0.6483, 0.7614], ["Be", 0.0584, 0.3599, 0.6209], ["O", 0.287, 0.038, 0.9419], ["O", 0.7148, 0.2238, 0.4911], ["O", 0.6789, 0.2914, 0.888], ["O", 0.0448, 0.0094, 0.4909], ["O", 0.625, 0.7659, 0.8936], ["Nb", 0.0904, 0.5757, 0.8228], ["O", 0.48, 0.2193, 0.6468], ["O", 0.9296, 0.0083, 0.5985], ["Nb", 0.5245, 0.2676, 0.8577], ["O", 0.8007, 0.5596, 0.8641], ["O", 0.983, 0.9035, 0.796], ["O", 0.848, 0.5103, 0.7477], ["Nb", 0.4912, 0.7937, 0.8583], ["Be", 0.0931, 0.6409, 0.5138], ["Be", 0.3913, 0.616, 0.9358], ["O", 0.8577, 0.6985, 0.806], ["O", 0.1106, 0.6938, 0.784], ["O", 0.7296, 0.7136, 0.4884], ["Be", 0.3662, 0.3687, 0.9348], ["O", 0.4284, 0.1362, 0.7303], ["O", 0.1405, 0.8968, 0.566], ["O", 0.028, 0.5309, 0.4917], ["Nb", 0.746, 0.0069, 0.6029], ["Be", 0.0832, 0.8226, 0.7611], ["O", 0.7932, 0.9493, 0.956], ["O", 0.6296, 0.1204, 0.9836], ["Be", 0.361, 0.1599, 0.9289]]}, "definitions": "The barrier for holes is the channel's valence edge less the insulator's, and that for electrons is the insulator's conduction edge less the channel's. By our own rule, the glass's valence edge passes over one filled level for every 20 anions, which in oxides usually puts it 0.2 to 0.7 eV under the highest, and with nitrogen can put it further. Its conduction edge passes over up to as many empty levels that are spread over fewer than ten atoms.", "notes_on_the_results": {"why_null": "Most of this design's stacks have no gap, so charge can cross their interfaces and pin the line-up. The mean barriers are left null, as are those of each stack with no gap."}, "run_times": ["r²SCAN and HSE06 on the channel's crystal in our DFT code (8 atoms): 26 s on 16 vCPUs (Intel Xeon).", "melt, quench and vibrations of the glass with PET-MAD, 6 runs (110 atoms): 2,568 to 3,094 s each on 4 vCPUs (AMD EPYC).", "r²SCAN relaxation of the glass in our DFT code, 6 runs (110 atoms): 156 to 408 s each on 16 vCPUs (AMD EPYC, Intel Xeon).", "levels of the glass in our DFT code, once with HSE06 and twice with dielectric-dependent PBE0, 6 runs (110 atoms): 236 to 438 s each on 16 vCPUs (AMD EPYC, Intel Xeon).", "melt and quench of the insulator on the channel with PET-MAD, 10 runs (225 atoms): 705 to 1,757 s each on 16 vCPUs (AMD EPYC, Intel Xeon).", "r²SCAN relaxation of the stack in our DFT code, 10 runs (225 atoms): 147 to 414 s each on 16 vCPUs (AMD EPYC, Intel Xeon)."]}